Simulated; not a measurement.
{"formula": "PbCu(SO4)(OH)2", "space_group": "P2_1/m", "property": "dielectric response", "method": {"name": "r²SCAN+rVV10 finite displacements for the vibrations and the Born charges, by forces and Berry phases, and HSE06 perturbation theory for the electronic permittivity, at 0 K, in its magnetic order", "program": "dft", "known_error": "In our tests of this method on magnetic insulators in which HSE06 gave a value, most of them with a U, the electronic permittivity was typically 5% from the measured one (12 crystals, whose mean errors reached 10%), and the static one typically 7% (15, many measured at room temperature, whose mean errors reached 21%), but no tested crystal was molecular or hydrogen-bonded or was made of layers or chains."}, "notes": ["Perturbation theory here doesn't take r²SCAN with spin, so the electronic permittivity is HSE06's, on the same structure.", "Harmonic stretches of bonds to H lie several per cent above the real ones.", "Any group that turns in the real crystal, and would add to the static permittivity, is held here in one orientation.", "The indices and the reflectance, at normal incidence, hold well below the gap and above the vibrations, and the polarisability is by Clausius and Mossotti's relation. A single permittivity is a mean over directions, and the single index and the reflectance follow from the mean electronic permittivity. The principal indices are listed lowest first, and the birefringence is their spread.", "Tensors have x along a and y in the plane of a and b, and a Born tensor is that of the atom at its site's listed position, with a row for each direction of the field. An element's sites are numbered in the structure's order.", "The listed frequencies are harmonic, at Γ and transverse, with each degenerate set given once. Stability away from Γ wasn't calculated.", "The values leave out spin–orbit coupling.", "The remaining notes are on the crystal's structure and ground state.", "r²SCAN binds monovalent Cu in oxides too weakly against divalent Cu and the metal, by about 0.1 eV for each Cu atom in our test against measurement. So it makes Cu₂O unstable against CuO and Cu, though the real one is stable.", "A non-collinear magnetic order, of which none was calculated, may be lower.", "Without a U, the gap in r²SCAN+rVV10 of a compound with moments on an open d shell can be several times too narrow.", "r²SCAN+rVV10 can choose the wrong magnetic order, or give one to a crystal that really has none."], "caution": "Some of these results are doubtful; see the notes after them.", "structure": {"cell": {"a": 4.628, "b": 5.59, "c": 9.799, "beta": 105.2}, "sites": [["Pb", "2e", 0.0129, 0.25, 0.3434], ["Cu", "2a", 0, 0, 0], ["H", "2e", 0.2464, 0.25, 0.8635], ["H", "2e", 0.6042, 0.25, 0.0555], ["S", "2e", 0.5418, 0.25, 0.6681], ["O", "2e", 0.2191, 0.25, 0.6667], ["O", "2e", 0.2548, 0.25, 0.9639], ["O", "2e", 0.5743, 0.25, 0.5229], ["O", "2e", 0.8268, 0.25, 0.095], ["O", "4f", 0.3179, 0.5325, 0.2534]], "relaxed_in": "r²SCAN+rVV10", "starting_structure": "a measured one from the Crystallography Open Database"}, "values": {"static_permittivity": 13.2, "electronic_permittivity": 3.29, "ionic_permittivity": 9.96, "refractive_index": 1.81, "principal_refractive_indices": [1.789, 1.814, 1.838], "birefringence": 0.049, "reflectance_below_the_gap": 0.084, "electronic_polarisability_Å3_per_formula_unit": 12.6, "static_permittivity_tensor": [[11.1, 0, 2.3], [0, 17.1, 0], [2.3, 0, 11.5]], "electronic_permittivity_tensor": [[3.21, 0, -0.03], [0, 3.38, 0], [-0.03, 0, 3.28]], "born_charges_e": [{"site": "Pb", "mean": 3.24, "tensor": [[3.05, 0, -0.23], [0, 3.22, 0], [0.16, 0, 3.45]]}, {"site": "Cu", "mean": 1.83, "tensor": [[1.52, 0.17, -0.23], [0.04, 2.23, -0.02], [-0.36, 0.28, 1.73]]}, {"site": "H1", "mean": 0.53, "tensor": [[0.4, 0, -0.38], [0, 0.27, 0], [-0.16, 0, 0.92]]}, {"site": "H2", "mean": 0.73, "tensor": [[1.52, 0, 0.7], [0, 0.23, 0], [0.54, 0, 0.43]]}, {"site": "S", "mean": 3.96, "tensor": [[3.93, 0, 0.61], [0, 4.37, 0], [-0.08, 0, 3.59]]}, {"site": "O1", "mean": -1.89, "tensor": [[-2.62, 0, 0.09], [0, -1.63, 0], [0.05, 0, -1.41]]}, {"site": "O2", "mean": -1.37, "tensor": [[-1.63, 0, 0.05], [0, -1.32, 0], [0.01, 0, -1.15]]}, {"site": "O3", "mean": -1.67, "tensor": [[-1.5, 0, 0.12], [0, -1.03, 0], [0.19, 0, -2.46]]}, {"site": "O4", "mean": -1.65, "tensor": [[-1.51, 0, -0.19], [0, -1.24, 0], [-0.02, 0, -2.2]]}, {"site": "O5", "mean": -1.86, "tensor": [[-1.58, -0.81, -0.26], [-0.92, -2.55, -0.46], [-0.17, -0.37, -1.45]]}], "infrared_active_frequencies_cm-1": [60, 61, 79, 101, 106, 118, 120, 133, 169, 186, 190, 280, 288, 385, 433, 443, 447, 494, 501, 542, 587, 593, 615, 885, 917, 966, 1019, 1035, 1045, 1122, 1164, 3013, 3553], "permittivity_that_each_adds": [0.57, 0.73, 2.05, 1.07, 2.31, 1.39, 0.25, 0.04, 0.25, 0.0, 0.06, 0.07, 0.01, 0.17, 0.0, 0.06, 0.05, 0.07, 0.04, 0.06, 0.07, 0.03, 0.05, 0.03, 0.0, 0.0, 0.05, 0.15, 0.14, 0.07, 0.03, 0.05, 0.01], "other_optical_frequencies_cm-1": [43, 49, 80, 92, 120, 134, 135, 178, 222, 233, 327, 350, 370, 428, 462, 482, 520, 586, 598, 623, 875, 900, 967, 1031, 1044, 1064, 1119, 1139, 3006, 3566], "highest_polar_longitudinal_frequency_cm-1": 3574}, "measured": ["Measured: refractive index 1.83 (linarite, at 589 nm, birefringent, single value).", "Measured: size of the birefringence 0.05 (linarite)."], "ground_state": {"method": "r²SCAN+rVV10", "program": "dft", "energy_above_hull_meV_per_atom": 10, "magnetic_order": "ferromagnetic", "kind_of_order_is_decided_in_this_method": false}, "notes_on_the_results": {"notes": ["Of the 9.96 that the ions add to the mean permittivity, 2.31 comes from the vibration at 106 cm⁻¹ (kinetic energy 52% O, 20% S and 19% Pb), 2.05 from that at 79 cm⁻¹ (66% O, 17% S and 12% Pb) and 1.39 from that at 118 cm⁻¹ (54% O, 23% S and 21% Pb). The lowest vibration that adds 0.1 or more is at 60 cm⁻¹ (48% Cu, 32% Pb and 19% O), and adds 0.57. The polar vibrations' mean frequency, weighted by what each adds and taken over inverse squares, is 94 cm⁻¹.", "The lowest optical vibration's kinetic energy is 86% Pb and 10% O, and the highest one's 94% H.", "Where the gap without exact exchange is narrow or closed, as it is here, HSE06's electronic permittivity can be far off.", "The structure's symmetry forbids piezoelectricity.", "For comparison, the crystal was relaxed again and calculated wholly in PBEsol, with a U of 7 eV on Cu, without dispersion forces. Its volume there is 1.6% larger. Its gap on the k-mesh is then 1.76 eV. That gives a mean electronic permittivity of 3.70 and a static one of 14.2, with the lowest vibration at 43 cm⁻¹. That relaxation, and any run in PBEsol with phonons or Berry phases, count in this record's times, but not in its values.", "The remaining notes are on the crystal's structure and ground state.", "The magnetic order is undecided, since the lowest states are too close to rank with confidence.", "The gap depends on the order: in r²SCAN+rVV10 and on the same k-points, another state, with opposed spins and no net moment, has a gap that is 0.50 eV wider."]}, "run_times": {"this_property": ["r²SCAN+rVV10 finite-difference Γ-point phonons with their ground state (22 atoms, 75 k-points, spin-polarised): 7.5 min on 16 vCPUs (AMD EPYC).", "r²SCAN+rVV10 single point with Berry-phase polarisation, 42 runs (22 atoms, 126 k-points, spin-polarised): 14 to 36 s each on 16 vCPUs (AMD EPYC), summing to 18 min.", "HSE06 single point (22 atoms, 24 k-points, spin-polarised): 38 s on 16 vCPUs (AMD EPYC).", "HSE06 DFPT permittivity and Born charges with their ground state (22 atoms, 24 k-points, further k-points of its own for the field's response, spin-polarised): 3.2 min on 32 vCPUs (AMD EPYC).", "PBEsol+U single point, 4 runs (22 atoms, spin-polarised): from 10 s (24 k-points, light settings) to 18 s (40 k-points) on 4 vCPUs (AMD EPYC), summing to 52 s.", "PBEsol+U search for the lowest filling of the orbitals, 2 runs (22 atoms, 18 k-points, spin-polarised, light settings): 14 to 35 s each on 4 vCPUs (AMD EPYC).", "PBEsol+U relaxation, 2 runs (22 atoms, spin-polarised): 16 s (168 k-points, 2 steps) and 19 s (40 k-points, 9 steps) on 16 vCPUs (AMD EPYC).", "PBEsol+U single point with band energies, 3 runs (22 atoms, 168 k-points, spin-polarised): from 16 s (bands at 27 k-points) to 26 s (bands at 92 k-points) on 16 vCPUs (AMD EPYC), summing to 60 s.", "PBEsol+U DFPT Γ-point phonons, permittivity and Born charges with their ground state (22 atoms, 75 k-points, further k-points of its own for the field's response, spin-polarised): 2.9 min on 16 vCPUs (AMD EPYC).", "Together these used 10 vCPU-hours."]}}